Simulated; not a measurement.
{"formula": "NiSi2", "space_group": "Fm-3m", "property": "electron–phonon coupling and superconductivity", "method": {"name": "Harmonic phonons and their coupling to the electrons by linear response in r²SCAN, without spin–orbit coupling, and then the isotropic Eliashberg equations, with an assumed μ* of 0.13, the conventional value (arXiv:cond-mat/9604124), which we take at the phonons' root mean square energy", "program": "dft", "known_error": "In our tests on 39 superconductors it gave 0.3 to 5.5 times the measured transition temperature, and typically 1.3 times, on 20 its λ was typically 1.5 times the value inferred from experiment, and a few metals that hardly superconduct, or don't, got transitions of up to 12 K."}, "notes": ["The mesh of phonons stands for a supercell 15 Å wide. The electrons' smearing of 0.4 eV, with which the phonons were calculated, can hide a weak charge-density wave.", "A transition temperature of zero means that none was found down to 0.1 K."], "values": {"electron_phonon_coupling_lambda": 0.27, "lambda_by_the_element_that_moves": {"Ni": 0.15, "Si": 0.12}, "three_lowest_branches_share_of_lambda_percent": 74, "most_strongly_coupled_share_of_the_zone_that_gives_half_of_lambda_percent": 23, "superconducting_temperature_K": 0.0, "superconducting_temperature_at_other_mu_star_K": {"0.10": 0, "0.16": 0}, "superconducting_temperature_anisotropic_K": 0.0, "sommerfeld_coefficient_with_phonon_enhancement_mJ_per_K2_per_mol_of_formula_units": 2.4, "states_of_both_spins_at_fermi_level_per_eV_per_atom": 0.27, "plasma_energy_eV": 5.4, "root_mean_square_fermi_speed_1e6_m_per_s": 0.73, "coupling_weighted_logarithmic_mean_phonon_energy_meV": 20, "coupling_weighted_root_mean_square_phonon_energy_meV": 28, "lambda_times_mean_square_phonon_energy_meV2": 210, "phonon_energy_below_which_half_of_lambda_lies_meV": 20, "highest_phonon_energy_meV": 52}, "measured": ["Measured: plasma energy 4.6 eV (Drude fit to optical constants)."], "structure": {"cell": {"a": 5.384}, "sites": [["Ni", "4a", 0, 0, 0], ["Si", "8c", 0.25, 0.25, 0.25]], "relaxed_in": "r²SCAN", "starting_structure": "a measured one from the Crystallography Open Database"}, "ground_state": {"method": "r²SCAN", "program": "dft", "energy_above_hull_meV_per_atom": 0, "magnetic_order": "none"}, "notes_on_the_results": {"notes": ["With an eighth of the points on the mesh for the Fermi surface, λ comes out within 1%. The full mesh's density of states is within 3% of the converged one. The phonons' own mesh wasn't refined."]}, "run_times": {"this_property": ["r²SCAN single point (3 atoms, 6×6×6 k-mesh): 1 s on 4 vCPUs (AMD EPYC).", "r²SCAN relaxation, 2 runs (3 atoms, 4 steps): 3 s (1,024 k-points) and 6 s (5,488 k-points) on 4 vCPUs (AMD EPYC).", "r²SCAN DFPT electron–phonon coupling with its ground state, Boltzmann resistivity and Eliashberg equations (3 atoms, 12×12×12 k-mesh, 4×4×4 q-mesh, 26×26×26 fine k- and q-mesh): 19 min on 16 vCPUs (AMD EPYC).", "Together these used 5.0 vCPU-hours."]}}